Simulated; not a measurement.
{"formula": "Rb2Fe4O7", "space_group": "P-31m", "property": "magnetic ordering temperature, exchange couplings and magnons", "method": {"name": "r²SCAN linear response, with a classical Monte Carlo", "program": "The DFT code and UppASD 6.0.2"}, "notes": ["The spins are turned slightly, with all the electrons free to relax, and the energy is mapped on E = −Σ J e·e over pairs of unit vectors, so a positive J favours parallel spins.", "The magnons are from linear spin-wave theory without anisotropy.", "The response leaves out the U with which the crystal was relaxed.", "The Curie–Weiss temperature is much rougher than an ordering temperature, and can have the wrong sign where couplings compete.", "A coupling's neighbours are the number of such pairs that an atom of its first site has, on average.", "With the same couplings, quantum spins S would have mean-field and Curie–Weiss temperatures (S + 1)/S times as large as these classical ones.", "An element's sites are numbered as they come in the structure.", "The remaining notes are on the crystal's structure and ground state.", "In our tests on oxides, the gap in r²SCAN with a U missed measured ones by 0.5 eV on average, and was about as often too wide as too narrow.", "r²SCAN+U can choose the wrong magnetic order, or give one to a crystal that really has none."], "structure": {"cell": {"a": 5.256, "c": 6.977}, "sites": [["Rb", "2c", "1/3", "2/3", 0], ["Fe", "2d", "1/3", "2/3", 0.5], ["Fe", "2e", 0, 0, 0.2704], ["O", "1a", 0, 0, 0], ["O", "6k", 0.347, 0, 0.3404]], "relaxed_in": "r²SCAN+U (U = 2.5 eV on Fe)", "starting_structure": "a calculated one from the Materials Project"}, "values": {"neel_temperature_K": 861, "mean_field_temperature_K": 1200, "curie_weiss_temperature_K": -1140, "model_keeps_the_order": true, "magnon_bandwidth_meV": 157, "fastest_magnon_speed_km_per_s": 37, "mean_spins_with_what_they_induce_μB": {"Fe1": 4.73, "Fe2": 4.62}, "chief_couplings": [{"pair": "Fe1–Fe1", "distance_Å": 3.03, "neighbours": 3, "spins": "parallel", "J_meV": 1.5}, {"pair": "Fe2–Fe2", "distance_Å": 3.2, "neighbours": 1, "spins": "parallel", "J_meV": -8.0}, {"pair": "Fe2–Fe2", "distance_Å": 3.77, "neighbours": 1, "spins": "opposed", "J_meV": -109.1}, {"pair": "Fe2–Fe2", "distance_Å": 6.16, "neighbours": 3, "spins": "parallel", "J_meV": 3.8}, {"pair": "Fe2–Fe2", "distance_Å": 6.16, "neighbours": 3, "spins": "parallel", "J_meV": -2.3}, {"pair": "Fe1–Fe2", "distance_Å": 3.43, "neighbours": 6, "spins": "opposed", "J_meV": -40.3}]}, "ground_state": {"method": "r²SCAN+U", "program": "dft", "energy_above_hull_meV_per_atom": 21, "magnetic_order": "antiferromagnetic"}, "notes_on_the_results": {"notes": ["In this calculation it is an insulator.", "All of one atom's couplings add up to: Fe1 +252, Fe2 +357 meV. In such a sum each counts as positive where it favours this order. The model fades them out between 7 and 14 Å, and each sum is of the faded ones, though the chief couplings are given whole. In the model, parallel spins lie 300 meV per spin above this order, with the structure held.", "In the model this order is stable against every small turn, so no spiral, canting or other order lies lower.", "The response is on a k-mesh of 75 points, with a smearing of 0.05 eV.", "For Cr, Mn, Fe and Ni, r²SCAN's couplings are usually too strong (judging by Alaei et al., arXiv:2504.15764). Classical spins order too low, which partly hides that in the temperature."]}, "run_times": {"this_property": ["r²SCAN single point (26 atoms, 50 k-points, spin-polarised, light settings): 35 s on 4 vCPUs (Intel Xeon).", "r²SCAN single point with exchange couplings (26 atoms, 75 k-points, spin-polarised): 91 s on 16 vCPUs (Intel Xeon).", "UppASD, classical Heisenberg Monte Carlo temperature scan with the model's ground state and spin waves (8 spins and 1,098 couplings per cell, supercells of some thousands of spins): 3.0 min on 2 vCPUs (AMD EPYC).", "Together these used 32 vCPU-minutes."]}}